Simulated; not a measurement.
{"formula": "TiCuAl2", "space_group": "P4/mmm", "property": "optical response and colour of a metal", "method": {"name": "r²SCAN", "program": "dft", "known_error": "In our tests on 21 metals, its reflectance near 633 nm missed the measured one by 4 percentage points in the median, but by 19 to 28 in copper, TiN and AuAl₂, and in an earlier test by 38 in VN."}, "notes": ["The spectrum is that of independent particles, without local fields or spin–orbit coupling. The free electrons' damping isn't calculated, but taken as 0.1 eV. The transitions between bands are smeared by 0.1 eV, and their lifetimes, which would smooth peaks and dips, are left out.", "A reflectance is a flat surface's at normal incidence, and the colour is that of its mirror reflection in daylight. They and ε are means over polarisations. The film is free-standing and has that mean ε, and the sunlight is AM1.5G. The sphere is far smaller than the wavelength, and a value for a range is a mean over photon energy.", "r²SCAN puts the filled d bands of Cu too high, so any transitions from them begin too low, in a true metal by some tenths of an eV.", "The lowest plasmon is taken as the first energy at which ε₁ rises through zero with an ε₂ under 2, or under 5 if that zero is sharp. The strongest peak of energy loss can lie far higher. Over 8 eV ε₁ often grazes zero, so the plasmon can be many eV wide, and another zero could have counted. Its energy hasn't been tested against measurement."], "values": {"unscreened_plasma_energy_of_free_electrons_eV": 4.69, "least_unscreened_plasma_energy_over_polarisations_eV": 4.4, "polarisation_of_plasmon_and_onset": "along c", "lowest_plasmon_eV": 16.96, "interband_onset_eV": null, "reflectance_percent": {"450 nm": 44, "550 nm": 48, "633 nm": 45, "650 nm": 45}, "permittivity_at_633_nm": {"ε1": 4.4, "ε2": 15}, "interband_ε2": {"0.5 eV": 27, "0.75 eV": 23, "1 eV": 23, "1.25 eV": 22, "1.5 eV": 17, "2 eV": 15, "3 eV": 11, "5 eV": 14}, "colour_CIELAB": {"L*": 74, "a*": -4, "b*": 3, "C*": 5}, "sunlight_absorbed_by_an_opaque_piece_percent": 47, "daylight_through_a_10_nm_film_percent": 27, "width_of_hyperbolic_range_eV": 0.0, "absorption_of_a_small_sphere_in_water_um2_per_um3": {"400 to 700 nm": 15, "700 to 1350 nm": 7.0}, "mean_interband_ε2_from_800_to_2500_nm": 22}, "structure": {"cell": {"a": 3.925, "c": 3.752}, "sites": [["Ti", "1a", 0, 0, 0], ["Cu", "1c", 0.5, 0.5, 0], ["Al", "2e", 0, 0.5, 0.5]], "relaxed_in": "r²SCAN", "starting_structure": "a calculated one, made by putting other elements into a structure from the Materials Project or the Crystallography Open Database and relaxing it with the learned potential PET-OMat"}, "ground_state": {"method": "r²SCAN", "program": "dft", "energy_above_hull_meV_per_atom": 0, "magnetic_order": "none"}, "notes_on_the_results": {"notes": ["The free electrons' plasma energy is 4.69 eV (4.4 across c and 5.2 along c). The plasmon is given for light polarised along c, where the crystal conducts best. That polarisation's ε₁ first rises through zero at 1.62 eV, but with an ε₂ of 14 that is too damped to count as a plasmon. The lowest zero that is sharp, or has little loss, is the plasmon at 16.96 eV.", "Up to 8 eV, the mean ε₂ of the transitions between bands has a local peak of 14 at 4.8 eV. For light polarised along c, the ε₂ of the transitions between bands is already over 1 at 0.3 eV, the lowest energy that is looked at, so no onset is given. A clear window, in which it stays under 1 just above the plasmon, is looked for only where the plasmon lies under 5 eV.", "At 633 nm, depending on the polarisation, it reflects 48% across c and 40% along c, a contrast of 8 points.", "The absorption of a small sphere of it in water has no strong, clear peak between 0.5 and 5 eV, but rises to 37 μm² per μm³ by 5 eV. The sphere's plasmon needs ε₁ near −3.5 and a small ε₂.", "From 4.15 eV to 5.04 eV, ε₁ is negative for one polarisation and positive for another, and that is the widest of several such stretches. But to count as hyperbolic it has to be larger in size than ε₂ in both, and no such range is 0.05 eV wide. Within that stretch it comes nearest at 4.68 eV, where ε is 4.5 + 14i across c and −4.3 + 14i along c."]}, "run_times": {"this_property": ["r²SCAN single point with independent-particle optics (4 atoms, 1,008 k-points, 24 empty bands): 5.6 min on 4 vCPUs (AMD EPYC)."]}}